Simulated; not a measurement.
{"material": "amorphous Hf₃₈Zr₂₄Ta₂₁Nb₁₇ oxide", "nominal_atomic_percent": {"Hf": 11.91, "Nb": 5.33, "O": 68.65, "Ta": 6.58, "Zr": 7.52}, "how_its_cells_were_made": "The learned potential PET-MAD-S 1.6 cooled 6 melts of about 100 atoms (starting temperature 3900 to 4400 K) at 85 to 97 K/ps, with its pressure corrected to DFT's, to 45% of their starting temperature, and then to 300 K in a few ps. VASP, in r²SCAN+rVV10 without spin, then relaxed each glass's atoms and volume at 0 K. Springs kept the hot anions from pairing. So fast a quench leaves more disorder than a real glass has, and the composition may really crystallise or unmix.", "cell": "Number 4 of 6. One cell's values scatter about the glass's.", "atoms_in_the_cell": {"Hf": 12, "Nb": 5, "O": 68, "Ta": 7, "Zr": 7}, "structure": {"method": "A learned potential's quench, last relaxed in r²SCAN+rVV10 by our DFT code.", "cubic_cell_side_angstrom": 10.665, "positions_angstrom": {"Hf": [[0.9, 0.09, 8.41], [7.12, 0.41, 4.07], [8.98, 5.9, 7.33], [10.17, 4.38, 4.24], [8.85, 9.29, 7.07], [6.95, 4.93, 4.45], [9.13, 2.32, 1.94], [1.69, 3.59, 1.74], [3.11, 4.71, 5.02], [1.12, 2.84, 6.85], [1.69, 7.5, 7.47], [5.12, 5.94, 7.26]], "Nb": [[3.03, 6.32, 10.65], [1.27, 9.51, 1.33], [5.23, 9.6, 8.02], [6.12, 3.05, 1.47], [1.36, 6.65, 2.83]], "O": [[8.74, 5.17, 5.46], [1.2, 4.29, 5.43], [8.72, 7.77, 8.66], [7.29, 0.98, 6.06], [7.08, 1.72, 2.45], [7.75, 3.25, 0.55], [2.07, 7.75, 1.31], [7.05, 5.6, 7.94], [2.34, 7.47, 9.31], [0.6, 5.98, 10.59], [5.1, 7.27, 3.0], [0.67, 2.09, 8.73], [6.84, 9.03, 0.49], [10.59, 6.48, 4.27], [7.63, 2.56, 8.52], [5.07, 4.41, 5.42], [9.01, 5.24, 9.58], [4.58, 8.94, 5.72], [7.02, 9.75, 7.96], [1.78, 10.47, 10.28], [8.37, 9.47, 2.76], [1.44, 0.78, 6.5], [8.87, 0.66, 0.69], [9.97, 9.79, 5.19], [6.13, 6.63, 5.62], [3.12, 10.13, 1.72], [2.55, 1.85, 1.33], [10.12, 2.37, 5.61], [2.66, 6.42, 4.1], [1.8, 4.28, 8.16], [8.65, 7.29, 0.94], [2.44, 0.31, 4.31], [6.62, 5.58, 0.33], [9.81, 3.82, 7.58], [0.26, 8.34, 2.74], [5.29, 3.75, 7.94], [7.23, 3.33, 5.87], [0.18, 6.32, 8.0], [5.19, 3.38, 10.47], [4.93, 1.34, 1.36], [2.69, 9.62, 7.83], [10.33, 8.96, 0.07], [0.14, 9.01, 7.81], [9.09, 7.53, 6.14], [7.52, 6.95, 3.5], [3.0, 3.23, 3.49], [7.48, 9.17, 5.12], [0.52, 0.13, 2.39], [9.01, 1.08, 3.64], [5.84, 4.31, 2.79], [9.49, 0.57, 7.63], [5.05, 7.77, 8.05], [3.39, 1.76, 9.3], [2.67, 5.44, 1.76], [4.52, 7.21, 0.44], [4.61, 0.5, 6.93], [3.15, 6.1, 6.66], [5.23, 1.65, 4.37], [3.25, 2.99, 6.68], [1.89, 8.56, 5.65], [8.48, 3.92, 3.22], [4.13, 5.47, 9.19], [0.37, 5.04, 2.48], [10.59, 3.16, 0.61], [5.65, 9.87, 3.42], [0.27, 2.65, 3.14], [2.39, 4.08, 10.45], [4.76, 10.15, 9.77]], "Ta": [[9.73, 7.01, 10.11], [3.6, 0.57, 0.13], [8.56, 2.19, 6.98], [3.5, 3.61, 8.84], [5.86, 8.2, 4.41], [8.56, 9.53, 0.93], [2.96, 10.0, 5.94]], "Zr": [[9.27, 8.06, 4.14], [0.16, 0.73, 4.39], [0.21, 4.12, 9.53], [6.88, 4.27, 9.51], [3.67, 1.3, 3.06], [5.41, 2.37, 6.26], [6.38, 7.18, 1.36]]}}, "density": {"method": "The volume that VASP's r²SCAN+rVV10 gave after the learned potential's quench.", "known_error": "It was 4% from the measured density (root mean square) in 45 oxide glasses and dense films.", "g_per_cm3": 7.67}, "thermal_conductivity": {"method": "Calculated by the harmonic theory of Allen and Feldman, in r²SCAN+rVV10 without spin, by our plane-wave PAW DFT code. That relaxed the cell's atoms again at its volume, to 0.003 eV/Å, and found its force constants by perturbation theory, at 500 eV and Γ. They were interpolated to 4×4×4 wavevectors, with the long-ranged forces of the Born charges. A mode's diffusivity sums its couplings to the others by the heat flux, and we gave that sum's delta function a Gaussian's standard deviation of 1.1 meV, which is four spacings of the lower half of the modes. The modes have Bose–Einstein statistics, and the structure is frozen at every temperature. Anharmonicity, the long free paths of sound waves, any electrons' heat and a film's interfaces are left out.", "known_error": "It usually reads low, and it failed its check on films. For about 55 bulk oxide glasses at room temperature, it gave a median 0.8 of the measured value, and 0.65 to 1.1 for eight in ten. About a quarter of those were measured as diffusivities, which we multiplied by our own heat capacities. For 19 oxide and nitride films the median was 0.8 too, but that range was 0.5 to 1.6, and it predicted the changes between one laboratory's films no better than assuming none. In–Zn and In–Ga–Zn oxides read 0.45 to 0.75, and no oxide of Hf or Zr could be checked. Other temperatures are nearly unchecked, and the cold values can be much lower still, as Si₃N₄'s was at 100 K.", "cautions": ["Some of these results are doubtful; see the notes after them."], "at_300_k_w_per_m_k": 0.876, "along_x_y_and_z_at_300_k_w_per_m_k": [0.853, 0.924, 0.851], "by_temperature_w_per_m_k": {"100 K": 0.429, "150 K": 0.592, "200 K": 0.717, "250 K": 0.809, "300 K": 0.876, "400 K": 0.962, "500 K": 1.01, "600 K": 1.04}, "notes_on_the_results": {"cautions": ["In this cell, some interpolated modes away from Γ are imaginary, and are left out."]}}, "dielectric_response": {"method": "Perturbation theory in r²SCAN+rVV10 by our DFT code, on a shifted 2×2×2 mesh, with the ions' part from the harmonic modes at Γ. One soft mode can dominate that part in a cell.", "known_error": "These weren't themselves checked against measurements. In 356 oxide cells both constants were a median 2% above those of a method in VASP, whose static constant erred by about 25% against measured oxides. That one was 1.6 to 1.8 times too high for five of nine films with much La or Zr, and only 0.4 to 0.6 of the four highest measured constants, those of Nb₂O₅, SrTa₂O₆, LaLuO₃ and a bismuth borate.", "electronic_dielectric_constant": 4.72, "static_dielectric_constant": 24.9, "mean_born_charges_e": {"Hf": 5.29, "Nb": 5.74, "O": -2.52, "Ta": 5.91, "Zr": 5.4}}, "run_times": ["r²SCAN+rVV10 relaxation, perturbation theory with a field and Allen–Feldman sums in our DFT code (99 atoms): 655 s on 16 vCPUs (AMD EPYC)."]}